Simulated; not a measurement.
{"formula": "RbTlZrS3", "space_group": "P2_1/m", "property": "relaxed structure and formation energy", "method": {"name": "r²SCAN+rVV10", "program": "our DFT code", "known_error": "On layered crystals in our tests, it missed measured formation enthalpies by 0.08 eV per atom and volumes by 1.9% on average. Its competing phases and elements may have used any of our builds. Put on one zero, their energies agreed within 0.13 meV per atom in nine of ten, but about one magnetic run in fifty ended in another state."}, "notes": ["The values with spin–orbit coupling rest on a further run, with no atom moved. All the others leave it out. In our tests on six compounds, our DFT code and VASP differed by 0.01 eV per atom on average in the coupling's effect on the formation energy.", "The hull is built from a list of measured and predicted phases of these elements, in the same method. Most of those were relaxed by a learned potential and then loosely by DFT, which in a few left the potential's cell as it was.", "In our tests the cohesive energies of 22 transition metals missed by 0.4 eV per atom on average, and a compound carries its elements' errors in proportion.", "Without spin–orbit coupling, which lowers free atoms of Tl, Pb, Bi and Po, the cohesive energy is too high.", "A label such as S1 counts that element's sites, in the structure's order.", "Our list of phases has no other structure of this formula, so none was compared.", "The gap in r²SCAN+rVV10 is typically 20 to 30% too narrow, by our tests."], "values": {"formation_energy_eV_per_atom": -1.46, "energy_above_hull_meV_per_atom": 0, "cohesive_energy_eV_per_atom": 4.53, "band_gap_eV": 1.47, "gap_is_direct": true, "least_direct_gap_eV": 1.47, "density_g_per_cm3": 4.98, "volume_Å3_per_atom": 26.5, "magnetic_order": "none", "formation_energy_with_spin_orbit_eV_per_atom": -1.439, "band_gap_with_spin_orbit_eV": 1.47, "least_direct_gap_with_spin_orbit_eV": 1.47, "dimensions_of_bonding": 2, "is_polar": false, "nearest_neighbours_Å": {"Zr–S": 2.43, "Tl–S": 2.9, "Rb–S": 3.18}, "neighbours": {"Rb": "6 S at 3.18 to 3.50 Å", "Tl": "3 S (2 at 2.90 and 1 at 2.91 Å) [TlS₃ trigonal pyramid]", "Zr": "6 S at 2.43 to 2.75 Å [ZrS₆ octahedron, uneven bonds, angles 83 to 96°]", "S1": "1 Zr at 2.43 Å, 2 Tl at 2.90 Å and 2 Rb at 3.19 Å", "S2": "2 Zr at 2.56 Å (96° apart), 1 Tl at 2.91 Å and 1 Rb at 3.18 Å", "S3": "3 Zr (2 at 2.65 and 1 at 2.75 Å) and 3 Rb (2 at 3.36 and 1 at 3.50 Å)"}, "shortest_distances_of_other_pairs_Å": {"Rb–Rb": 3.82, "Tl–Tl": 3.82, "Zr–Zr": 3.82, "Tl–Zr": 3.95, "Rb–Tl": 4.0}, "lowest_mixture_of_other_formulas": [{"formula": "Rb2ZrS3", "space_group": "C2/c", "share_of_atoms": 0.5, "formation_energy_eV_per_atom": -1.735, "structure_is_from": "Alexandria"}, {"formula": "Tl2ZrS3", "space_group": "P2_1/m", "share_of_atoms": 0.5, "formation_energy_eV_per_atom": -1.178, "structure_is_from": "the Materials Project"}], "energy_above_that_mixture_meV_per_atom": -3}, "structure": {"cell": {"a": 8.176, "b": 3.82, "c": 10.267, "beta": 97.42}, "sites": [["Rb", "2e", 0.0922, 0.25, 0.1702], ["Tl", "2e", 0.7499, 0.25, 0.4952], ["Zr", "2e", 0.4044, 0.25, 0.8343], ["S", "2e", 0.1445, 0.25, 0.6891], ["S", "2e", 0.4717, 0.25, 0.2874], ["S", "2e", 0.6871, 0.25, 0.0117]], "relaxed_in": "r²SCAN+rVV10", "before_relaxation": {"source": "a calculated one, made by putting other elements into a structure from the Materials Project or the Crystallography Open Database and relaxing it with the learned potential PET-OMat", "space_group": "P2_1/m", "cell": {"a": 8.276, "b": 3.864, "c": 10.748, "beta": 97.24}, "sites": [["Rb", "2e", 0.0946, 0.25, 0.1685], ["Tl", "2e", 0.7474, 0.25, 0.4725], ["Zr", "2e", 0.407, 0.25, 0.842], ["S", "2e", 0.148, 0.25, 0.7026], ["S", "2e", 0.4728, 0.25, 0.275], ["S", "2e", 0.6848, 0.25, 0.0109]]}}, "notes_on_the_results": {"notes": ["DFT reaches this structure both by itself and after a learned potential has taken the relaxation's first steps. No distortion of lower symmetry was looked for, except any that an order of spins or orbitals brings, so the crystal may be unstable against one.", "Through its 3 S, Tl shares edges with 2 Zr, and corners with 2 Tl (Tl–S–Tl 82°). Through its 6 S, Zr shares edges with 2 Tl and 4 Zr. That count leaves out Rb.", "The strongest bonds, judged by their lengths, form layers, and the shortest contact between those is Tl–S at 3.57 Å.", "The formation energy is relative to bcc Rb, hcp Tl, ω-Zr (lower in r²SCAN+rVV10 than its usual form) and orthorhombic S₈.", "No moments survive from a start with parallel spins.", "The band gap is direct, at the zone-boundary point k = (0, 0, 0.5). The conduction bands are as low at a point near k = (0.17, 0, −0.37), to within 0.01 eV. Here k is in the reciprocal axes of the conventional cell."]}, "run_times": {"relaxation_and_ground_state": ["The learned potential PET-MAD, first guess at the structure, which DFT may not use (12 atoms): 12 s on 4 vCPUs (AMD EPYC).", "Our DFT code, r²SCAN+rVV10 single point, 3 runs (12 atoms): from 14 s to 18 s (both of those: 30 k-points, spin-polarised) on 4 vCPUs (Intel Xeon), summing to 46 s.", "Our DFT code, r²SCAN+rVV10 single point (12 atoms, 120 k-points): 6 s on 16 vCPUs (Intel Xeon).", "Our DFT code, r²SCAN+rVV10 relaxation, 2 runs (12 atoms): 11 s (24 k-points, 7 steps) and 18 s (30 k-points, 10 steps) on 16 vCPUs (Intel Xeon).", "Our DFT code, r²SCAN+rVV10 single point with band energies (12 atoms, 30 k-points, bands at 70 k-points): 5 s on 16 vCPUs (AMD EPYC).", "Our DFT code, r²SCAN+rVV10 single point with band energies (12 atoms, 30 k-points, bands at 15 k-points): 12 s on 4 vCPUs (Intel Xeon).", "Our DFT code, r²SCAN+rVV10+SOC single point with band energies (12 atoms, 24 k-points, bands at 13 k-points): 8 s on 16 vCPUs (Intel Xeon).", "Together these used 17 vCPU-minutes."]}}